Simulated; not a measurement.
{"material": "Fm-3m ZrN(100) on Pm-3m NbO(100)", "family": "joints between two conductors", "design": {"substrate": "NbO", "film": "ZrN", "fit": 1}, "method": "One abrupt interface between two stoichiometric slabs in vacuum, at 0 K, with the film strained to the substrate. Indices are on the axes of each space group's standard setting. Each crystal was relaxed beforehand in r²SCAN+rVV10 in VASP. The learned potential PET-MAD ranked its faces and endings, and with D3 chose the arrangement, and but for magnetic metals and some other magnets set the film's thinning and inner displacements and each slab's far face, which DFT holds as they are. r²SCAN+rVV10 in our DFT code (PAW, 480 eV, dipole correction) relaxed up to 6 Å on each side of the interface, and the same atoms of each slab alone, for up to three pairs of endings. The values are those of the pair with the highest work of separation less the cost of its two cuts, which is the potential's less what the bare slabs gain in DFT.", "check_against_measurements": {"summary": "The works were compared with published values for 30 pairs. The 6 pairs of solid elements, whose values rest on estimated surface energies, were 0.27 J/m² off (root mean square), but the 24 of a metal on a carbide, nitride or boride, mostly measured as liquid drops and then raised by 28% (the median by which the solid metals' calculated surface energies exceed their liquids' measured surface tensions), were 1.3 J/m² too high on average, and their differences hardly beat predicting none (1.15 against 1.26 J/m²). The work functions of 41 faces, nearly all of elements, were 0.31 eV off, and 0.11 eV too low on average. Works between other compounds, and the distance, are unchecked. About a fifth of the library was added after this comparison: most of its magnets, ordered alloys and semimetals, every crystal of over 24 atoms, and those with Pr, Nd or a noble gas.", "properties": {"work of separation": {"bar": "missed, with an error in a change of 1.18 J/m², against a bar of 0.45 and 1.44 for predicting no change", "least_change_taken_as_resolved": "1.45 J/m²"}, "contact potential": {"bar": "missed, with an error in a change of 0.41 eV, against a bar of 0.30 and 0.82 for predicting no change", "least_change_taken_as_resolved": "0.45 eV"}}}, "warnings": ["Nothing tests how far the two crystals would react in time, or whether this interface could be grown. Other faces, endings or oxygen contents can give very different values."], "substrate": {"formula": "NbO", "space_group": "Pm-3m", "lattice_lengths_A": [4.208, 4.208, 4.208], "face": "(100)", "cells_in_the_ending": 1, "outer_planes_before_relaxing": "Nb₂O, NbO₂ at 2.1 Å", "on_the_relaxed_bare_face": "each element's outermost atom lies at a depth of 0.0 Å for O and 0.5 Å for Nb", "bare_work_function_eV": 3.04}, "film": {"formula": "ZrN", "space_group": "Fm-3m", "lattice_lengths_A": [4.58, 4.58, 4.58], "face": "(100)", "cells_in_the_ending": 1, "outer_planes_before_relaxing": "ZrN, ZrN at 2.3 Å", "on_the_relaxed_bare_face": "each element's outermost atom lies at a depth of 0.0 Å for N and 0.1 Å for Zr", "note": "The lattice lengths are the unstrained crystal's, and the bare levels the strained film's.", "bare_work_function_eV": 2.16}, "fit": "8 cells of ZrN(100) on 5 of NbO(100), with [010] along [012], in 88.6 Å² and 186 atoms; the film is strained by +2.7% and +2.7% in the plane and −0.7% along its normal", "values": {"work_of_separation_J_per_m2": 2.35, "shortest_distance_across_A": 2.18, "contact_potential_eV": -0.88}, "standard_errors": {}, "definitions": {"work_of_separation_J_per_m2": "The energy to part the interface into two relaxed slabs, with the film still strained.", "shortest_distance_across_A": "The shortest distance between an atom of the substrate and one of the film.", "contact_potential_eV": "The film's work function less the substrate's, on the bare faces that join."}, "search": ["the learned potential PET-MAD, with D3's dispersion, relaxed 32 placings of 2 pairs of endings, and has a work of separation of 2.38 J/m² for this one", "NbO ends, before relaxing and in one cell of its face, in Nb₂O, NbO₂ at 2.1 Å", "ZrN ends, before relaxing and in one cell of its face, in ZrN, ZrN at 2.3 Å"], "other_endings": ["in the same DFT with NbO ending in NbO₂, Nb₂O at 2.1 Å, which ranks 0.96 J/m² behind: contact potential −0.87 eV and work of separation 1.41 J/m², with a bare work function of 3.03 eV for NbO and N–Nb nearest across (its joined cell's furthest atom, of O, moved 0.24 Å)"], "bonding": "shortest distance across 2.18 Å (N–Nb, the film's atom first); contacts within 1.17 times their covalent radii and 0.7 Å of both atoms' shortest: N–Nb 9.0 per nm² at 2.18–2.59 Å, Zr–O 3.4 per nm² at 2.30–2.79 Å, Zr–Nb 10.2 per nm² at 2.82–3.20 Å", "structure": {"cell_A": [[4.208, 8.417, 0.0], [-8.417, 4.208, 0.0], [0.0, 0.0, 38.4]], "symbols": "Nb O O Nb Nb O Nb O O Nb Nb O Nb O O Nb Nb O Nb O O Nb Nb O Nb O O Nb Nb O Nb O O Nb Nb O Nb O O Nb Nb O Nb O O Nb Nb O Nb O O Nb Nb O Nb O O Nb Nb O Nb O O Nb Nb O Nb O O Nb Nb O Nb O O Nb Nb O Nb O O Nb Nb O Nb O O Nb Nb O Zr N Zr N Zr N Zr N Zr N Zr N Zr N Zr N Zr N Zr N Zr N Zr N Zr N Zr N Zr N Zr N Zr N Zr N Zr N Zr N Zr N Zr N Zr N Zr N Zr N Zr N Zr N Zr N Zr N Zr N Zr N Zr N Zr N Zr N Zr N Zr N Zr N Zr N Zr N Zr N Zr N Zr N Zr N Zr N Zr N Zr N Zr N Zr N", "substrate_atoms": 90, "positions_from_the_learned_potential_A": [[-2.11, 6.32, 7.12], [-2.11, 4.21, 6.99], [-4.22, 6.32, 6.99], [-4.21, 6.32, 9.01], [-2.11, 4.2, 9.02], [-4.21, 4.21, 9.18], [-2.11, 6.32, 11.28], [-2.12, 4.22, 11.21], [-4.21, 6.32, 11.21], [-4.2, 6.33, 13.32], [-2.1, 4.19, 13.27], [-4.21, 4.22, 13.33], [-2.11, 6.44, 15.39], [-2.07, 4.21, 15.28], [-4.21, 6.35, 15.42], [-4.14, 6.21, 17.54], [-2.14, 4.22, 17.22], [-4.25, 4.15, 17.29], [-2.11, 10.53, 7.12], [-2.11, 8.42, 6.99], [-4.22, 10.53, 6.99], [-4.21, 10.53, 9.01], [-2.11, 8.41, 9.02], [-4.21, 8.42, 9.18], [-2.11, 10.53, 11.28], [-2.12, 8.42, 11.21], [-4.21, 10.52, 11.21], [-4.2, 10.53, 13.26], [-2.11, 8.42, 13.32], [-4.22, 8.42, 13.32], [-1.98, 10.54, 15.4], [-2.04, 8.48, 15.48], [-4.22, 10.53, 15.26], [-4.17, 10.52, 17.2], [-2.17, 8.84, 17.83], [-4.1, 8.37, 17.23], [-6.31, 6.32, 7.12], [-6.32, 4.21, 6.99], [-0.01, 2.11, 6.99], [-0.0, 2.11, 9.01], [-6.32, 4.2, 9.02], [-0.0, 0.01, 9.18], [-6.32, 6.32, 11.28], [-6.32, 4.22, 11.21], [-0.01, 2.11, 11.21], [-0.02, 2.1, 13.34], [-6.3, 4.18, 13.33], [0.0, 0.01, 13.33], [-6.34, 6.32, 15.53], [-6.3, 4.22, 15.46], [-0.01, 2.07, 15.5], [-0.07, 2.28, 17.69], [-6.42, 4.12, 17.62], [4.08, 8.47, 17.56], [2.1, 6.32, 7.12], [2.1, 4.21, 6.99], [-0.01, 6.32, 6.99], [-0.0, 6.32, 9.01], [-6.32, 8.41, 9.02], [-0.0, 4.21, 9.18], [2.1, 6.32, 11.28], [2.09, 4.22, 11.21], [-0.01, 6.32, 11.21], [-0.02, 6.32, 13.32], [2.09, 4.2, 13.33], [-0.0, 4.21, 13.32], [1.98, 6.31, 15.42], [2.02, 4.22, 15.47], [-0.06, 6.35, 15.51], [-0.51, 6.33, 17.77], [-6.12, 8.47, 17.6], [0.08, 4.36, 17.59], [-2.11, 2.12, 7.12], [2.1, 8.42, 6.99], [-4.22, 2.11, 6.99], [-4.21, 2.11, 9.01], [2.1, 8.41, 9.02], [-0.0, 8.42, 9.18], [-2.11, 2.11, 11.28], [2.09, 8.42, 11.21], [-4.21, 2.11, 11.21], [-4.19, 2.11, 13.33], [2.1, 8.4, 13.33], [-0.0, 8.42, 13.31], [-2.08, 1.99, 15.43], [2.07, 8.37, 15.51], [0.05, 10.47, 15.5], [-3.76, 2.14, 17.8], [2.09, 7.84, 17.81], [-0.0, 8.43, 17.8], [-4.2, 5.05, 31.23], [-3.14, 7.16, 31.41], [-6.3, 6.1, 29.07], [-4.2, 5.05, 29.1], [-4.2, 5.05, 26.81], [-5.25, 2.95, 26.81], [-6.3, 6.1, 24.54], [-4.2, 5.05, 24.54], [-4.21, 5.08, 22.26], [-6.3, 6.11, 22.21], [-6.26, 6.17, 19.9], [-4.18, 5.12, 19.98], [-2.09, 9.26, 31.23], [-5.25, 2.95, 31.41], [-4.2, 10.31, 29.07], [-2.09, 9.26, 29.1], [-2.1, 9.26, 26.81], [-3.15, 7.16, 26.81], [-4.2, 10.31, 24.54], [-2.1, 9.26, 24.54], [-2.12, 9.25, 22.28], [-4.21, 10.31, 22.24], [-4.28, 10.26, 20.03], [-2.13, 9.19, 20.0], [-3.15, 1.9, 31.23], [-2.09, 4.0, 31.41], [-5.25, 2.95, 29.07], [-3.15, 1.9, 29.1], [-3.15, 1.9, 26.81], [0.01, 8.21, 26.81], [-5.25, 2.95, 24.54], [-3.15, 1.9, 24.54], [-3.17, 1.91, 22.27], [-5.26, 2.96, 22.29], [-5.35, 2.91, 20.1], [-3.26, 1.93, 19.99], [0.01, 2.95, 31.23], [1.06, 5.05, 31.41], [-2.1, 4.0, 29.07], [0.01, 2.95, 29.1], [0.01, 2.95, 26.81], [-1.04, 0.84, 26.81], [-2.1, 4.0, 24.54], [0.01, 2.95, 24.54], [0.02, 2.92, 22.26], [-2.1, 3.99, 22.24], [-2.15, 3.91, 20.05], [-0.01, 2.89, 19.97], [-1.04, 6.11, 31.23], [0.01, 8.21, 31.41], [-3.15, 7.16, 29.07], [-1.04, 6.1, 29.1], [-1.04, 6.1, 26.81], [-2.1, 4.0, 26.81], [-3.15, 7.16, 24.54], [-1.04, 6.1, 24.54], [-1.02, 6.08, 22.28], [-3.15, 7.15, 22.28], [-3.0, 7.06, 20.08], [-0.97, 6.11, 20.0], [2.11, 7.16, 31.23], [-1.04, 0.85, 31.41], [0.01, 8.21, 29.07], [2.11, 7.16, 29.1], [2.11, 7.16, 26.81], [1.06, 5.05, 26.81], [0.01, 8.21, 24.54], [2.11, 7.16, 24.54], [2.12, 7.18, 22.26], [0.01, 8.21, 22.28], [0.02, 8.25, 20.06], [2.11, 7.25, 20.01], [-7.36, 4.0, 31.23], [-6.3, 6.11, 31.41], [-1.04, 0.84, 29.07], [-7.36, 4.0, 29.1], [-7.36, 4.0, 26.81], [-4.2, 10.31, 26.81], [-1.04, 0.84, 24.54], [-7.36, 4.0, 24.54], [-7.33, 4.01, 22.27], [-1.04, 0.85, 22.26], [-0.94, 0.81, 20.04], [-7.3, 4.02, 20.0], [-5.25, 8.21, 31.23], [-4.2, 10.31, 31.41], [1.06, 5.05, 29.07], [-5.25, 8.21, 29.1], [-5.25, 8.21, 26.81], [-6.3, 6.1, 26.81], [1.06, 5.05, 24.54], [-5.25, 8.21, 24.54], [-5.28, 8.2, 22.24], [1.07, 5.05, 22.25], [1.0, 5.07, 20.02], [-5.32, 8.26, 19.91]], "relaxed_positions_A": [[-2.11, 6.32, 7.12], [-2.11, 4.21, 6.99], [-4.22, 6.32, 6.99], [-4.21, 6.32, 9.01], [-2.11, 4.2, 9.02], [-4.21, 4.21, 9.18], [-2.11, 6.32, 11.28], [-2.12, 4.22, 11.21], [-4.21, 6.32, 11.21], [-4.22, 6.33, 13.33], [-2.11, 4.21, 13.26], [-4.21, 4.21, 13.34], [-2.13, 6.45, 15.4], [-2.08, 4.21, 15.25], [-4.23, 6.33, 15.42], [-4.13, 6.19, 17.58], [-2.13, 4.21, 17.2], [-4.24, 4.12, 17.34], [-2.11, 10.53, 7.12], [-2.11, 8.42, 6.99], [-4.22, 10.53, 6.99], [-4.21, 10.53, 9.01], [-2.11, 8.41, 9.02], [-4.21, 8.42, 9.18], [-2.11, 10.53, 11.28], [-2.12, 8.42, 11.21], [-4.21, 10.52, 11.21], [-4.22, 10.52, 13.26], [-2.1, 8.44, 13.31], [-4.22, 8.42, 13.34], [-1.96, 10.55, 15.42], [-2.07, 8.48, 15.43], [-4.21, 10.52, 15.25], [-4.18, 10.55, 17.2], [-2.16, 8.88, 17.84], [-4.09, 8.37, 17.28], [-6.31, 6.32, 7.12], [-6.32, 4.21, 6.99], [-0.01, 2.11, 6.99], [-0.0, 2.11, 9.01], [-6.32, 4.2, 9.02], [-0.0, 0.01, 9.18], [-6.32, 6.32, 11.28], [-6.32, 4.22, 11.21], [-0.01, 2.11, 11.21], [-0.01, 2.09, 13.34], [-6.3, 4.21, 13.34], [-0.0, 0.0, 13.34], [-6.34, 6.32, 15.52], [-6.31, 4.22, 15.45], [-0.0, 2.09, 15.47], [-0.11, 2.28, 17.71], [-6.44, 4.14, 17.65], [4.07, 8.46, 17.5], [2.1, 6.32, 7.12], [2.1, 4.21, 6.99], [-0.01, 6.32, 6.99], [-0.0, 6.32, 9.01], [-6.32, 8.41, 9.02], [-0.0, 4.21, 9.18], [2.1, 6.32, 11.28], [2.09, 4.22, 11.21], [-0.01, 6.32, 11.21], [-0.03, 6.32, 13.32], [2.09, 4.21, 13.34], [-0.01, 4.21, 13.34], [1.98, 6.29, 15.43], [2.06, 4.21, 15.45], [-0.07, 6.34, 15.45], [-0.56, 6.31, 17.82], [-6.12, 8.51, 17.66], [0.04, 4.37, 17.5], [-2.11, 2.12, 7.12], [2.1, 8.42, 6.99], [-4.22, 2.11, 6.99], [-4.21, 2.11, 9.01], [2.1, 8.41, 9.02], [-0.0, 8.42, 9.18], [-2.11, 2.11, 11.28], [2.09, 8.42, 11.21], [-4.21, 2.11, 11.21], [-4.2, 2.1, 13.32], [2.1, 8.4, 13.32], [-0.0, 8.42, 13.32], [-2.08, 1.97, 15.44], [2.08, 8.36, 15.45], [0.06, 10.49, 15.45], [-3.72, 2.12, 17.83], [2.08, 7.81, 17.85], [-0.01, 8.42, 17.75], [-4.21, 5.12, 31.2], [-3.16, 7.22, 31.37], [-6.32, 6.17, 29.03], [-4.21, 5.12, 29.07], [-4.21, 5.12, 26.78], [-5.26, 3.01, 26.78], [-6.32, 6.17, 24.5], [-4.21, 5.12, 24.5], [-4.23, 5.13, 22.25], [-6.31, 6.17, 22.21], [-6.28, 6.22, 19.95], [-4.2, 5.21, 19.98], [-2.11, 9.33, 31.2], [-5.26, 3.01, 31.37], [-4.21, 10.38, 29.03], [-2.11, 9.33, 29.07], [-2.11, 9.33, 26.78], [-3.16, 7.22, 26.78], [-4.21, 10.38, 24.5], [-2.11, 9.33, 24.5], [-2.15, 9.32, 22.24], [-4.22, 10.37, 22.22], [-4.28, 10.33, 20.02], [-2.13, 9.25, 19.99], [-3.16, 1.96, 31.2], [-2.1, 4.07, 31.37], [-5.26, 3.01, 29.03], [-3.16, 1.96, 29.07], [-3.16, 1.96, 26.78], [-0.0, 8.27, 26.78], [-5.26, 3.01, 24.5], [-3.16, 1.96, 24.5], [-3.18, 1.99, 22.24], [-5.26, 3.02, 22.27], [-5.35, 2.96, 20.09], [-3.26, 1.99, 19.99], [-0.0, 3.01, 31.2], [1.05, 5.12, 31.37], [-2.11, 4.06, 29.03], [-0.0, 3.01, 29.07], [-0.0, 3.01, 26.78], [-1.06, 0.91, 26.78], [-2.11, 4.07, 24.5], [-0.0, 3.01, 24.5], [-0.0, 2.99, 22.24], [-2.11, 4.05, 22.22], [-2.13, 4.03, 20.04], [-0.03, 2.95, 19.95], [-1.05, 6.17, 31.2], [0.0, 8.28, 31.37], [-3.16, 7.22, 29.03], [-1.05, 6.17, 29.07], [-1.06, 6.17, 26.78], [-2.11, 4.07, 26.78], [-3.16, 7.22, 24.5], [-1.06, 6.17, 24.5], [-1.03, 6.14, 22.25], [-3.19, 7.21, 22.28], [-3.03, 7.15, 20.09], [-0.98, 6.19, 19.99], [2.1, 7.22, 31.2], [-1.05, 0.91, 31.37], [-0.0, 8.27, 29.03], [2.1, 7.22, 29.07], [2.1, 7.22, 26.78], [1.05, 5.12, 26.78], [-0.0, 8.27, 24.5], [2.1, 7.22, 24.5], [2.13, 7.24, 22.24], [0.01, 8.28, 22.29], [0.01, 8.31, 20.05], [2.08, 7.31, 20.01], [-7.37, 4.07, 31.2], [-6.31, 6.17, 31.37], [-1.05, 0.91, 29.03], [-7.37, 4.07, 29.07], [-7.37, 4.07, 26.78], [-4.21, 10.38, 26.78], [-1.06, 0.91, 24.5], [-7.37, 4.07, 24.5], [-7.34, 4.07, 22.25], [-1.07, 0.92, 22.24], [-0.99, 0.88, 20.02], [-7.29, 4.07, 19.98], [-5.26, 8.27, 31.2], [-4.21, 10.38, 31.37], [1.05, 5.12, 29.03], [-5.26, 8.27, 29.07], [-5.26, 8.27, 26.78], [-6.32, 6.17, 26.78], [1.05, 5.12, 24.5], [-5.26, 8.27, 24.5], [-5.29, 8.27, 22.23], [1.07, 5.12, 22.24], [0.99, 5.13, 20.02], [-5.34, 8.32, 19.93]], "largest_force_eV_per_A": 0.068}, "run_times": ["structure search with the learned potential PET-MAD and D3 (186 atoms): 235 s on 16 vCPUs (Intel Xeon).", "r²SCAN+rVV10 relaxation of a slab in our DFT code, 5 runs (90 to 186 atoms): 56 to 504 s each on 16 vCPUs (AMD EPYC).", "r²SCAN+rVV10 single point of a slab in our DFT code, 2 runs (186 atoms): 143 to 186 s each on 60 vCPUs (Intel Xeon).", "r²SCAN+rVV10 single point of a slab in our DFT code, 3 runs (90 to 96 atoms): 42 to 93 s each on 16 vCPUs (AMD EPYC, Intel Xeon)."]}